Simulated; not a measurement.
{"formula": "RbMnAs", "space_group": "P4/nmm", "property": "Bader charges", "method": {"name": "r²SCAN+rVV10, with Bader's analysis of the density", "program": "our DFT code", "known_error": "In our tests on over 100 crystals, our DFT code's and VASP's mean charges of an element differed by 0.01 e in the median, and by about 0.3 e at most, in perchlorates, where our DFT code's match a calculation with all the electrons."}, "notes": ["A Bader charge is not an oxidation state: in a salt it's usually smaller, and in an alloy it also counts how the atoms share the space.", "Our own script averages the atoms' charges, and gives any maximum of the density on a bond between two like atoms of a non-metal or metalloid to those atoms.", "The remaining notes are on the crystal's structure and ground state.", "Without a U, the gap in r²SCAN+rVV10 of a compound with moments on an open d shell can be several times too narrow.", "r²SCAN+rVV10 can choose the wrong magnetic order, or give one to a crystal that really has none."], "values": {"mean_charges_e": {"Rb": 0.71, "Mn": 0.81, "As": -1.52}, "mean_basin_volumes_Å3": {"Rb": 28.6, "Mn": 14.8, "As": 34.7}}, "structure": {"origin_choice": 2, "cell": {"a": 4.381, "c": 8.14}, "sites": [["Rb", "2c", 0.25, 0.25, 0.3555], ["Mn", "2a", 0.75, 0.25, 0], ["As", "2c", 0.25, 0.25, 0.8271]], "relaxed_in": "r²SCAN+rVV10", "starting_structure": "a measured one from the Crystallography Open Database"}, "ground_state": {"method": "r²SCAN+rVV10", "program": "our DFT code", "energy_above_hull_meV_per_atom": 0, "magnetic_order": "antiferromagnetic"}, "run_times": {"this_property": ["Our DFT code, r²SCAN+rVV10 single point with Bader charges (12 atoms, 144 k-points, spin-polarised): 22 s on 16 vCPUs (AMD EPYC)."]}}